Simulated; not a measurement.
{"formula": "Cs2Ca(TeO3)2", "space_group": "R-3m", "property": "effective masses", "method": {"name": "r²SCAN without spin–orbit coupling or phonons, as the bare bands' conductivity masses, averaged over each edge's carriers at 300 K", "program": "The DFT code and BoltzTraP2 26.3.1", "known_error": "We have no test on bands as narrow as its holes', whose masses depend strongly on the functional, and whose real carriers often hop as small polarons, while in our tests the electrons' masses of 12 semiconductors were 8% off HSE06's."}, "notes": ["A carrier's mass is the harmonic mean over directions.", "The distance to the next band is the least at one k-point, among the states within 0.1 eV of the edge.", "Spin–orbit coupling on its heavy atoms can change the masses markedly.", "Coordinates of k are in the reciprocal axes of the conventional cell.", "The remaining notes are on the crystal's structure and ground state.", "The gap in r²SCAN is typically 20 to 30% too narrow, by our tests."], "values": {"electron_mass_mₑ": 2.1, "electron_masses_by_direction_mₑ": {"in the ab plane": 1.5, "along c": 7.4}, "electron_density_of_states_mass_mₑ": 6.9, "effective_density_of_conduction_states_at_300_K_per_cm3": 4.5e+20, "conduction_bottom_at": "near k = (0.29, 0.29, 0)", "distance_to_the_next_conduction_band_eV": 0.26, "hole_mass_mₑ": 4.6, "hole_masses_by_direction_mₑ": {"in the ab plane": 16, "along c": 1.9}, "hole_density_of_states_mass_mₑ": 10, "effective_density_of_valence_states_at_300_K_per_cm3": 8.4e+20, "valence_top_at": "zone-boundary point k = (0, 0, 1.5)", "distance_to_the_next_valence_band_eV": 0.01}, "structure": {"cell": {"a": 6.153, "c": 21.016}, "sites": [["Cs", "6c", 0, 0, 0.1907], ["Ca", "3a", 0, 0, 0], ["Te", "6c", 0, 0, 0.3669], ["O", "18h", 0.1581, 0.8419, 0.5951]], "relaxed_in": "r²SCAN", "starting_structure": "a calculated one, made by putting other elements into a structure from the Materials Project or the Crystallography Open Database and relaxing it with the learned potential PET-OMat"}, "ground_state": {"method": "r²SCAN", "program": "dft", "energy_above_hull_meV_per_atom": 7, "magnetic_order": "none"}, "run_times": {"this_property": ["r²SCAN single point with band energies, 3 runs (11 atoms, 50 k-points): from 5 s (bands at 1 k-point) to 9 s (bands at 32 k-points) on 4 vCPUs (AMD EPYC), summing to 22 s.", "r²SCAN single point with band energies, 4 runs (11 atoms, 50 k-points): from 8 s (bands at 259 k-points) to 18 s (bands at 320 k-points) on 16 vCPUs, summing to 53 s.", "BoltzTraP2, band interpolation and Boltzmann transport (11 atoms, 5 bands, 495 irreducible k-points): 16 s on 4 vCPUs (AMD EPYC).", "Together these used 17 vCPU-minutes."]}}